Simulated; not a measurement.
{"material": "amorphous Ta₈₅La₁₅ oxide", "family": "optical oxide films and glasses", "design": {"base": "Ta", "second": "La", "second_percent": 15, "third": null, "third_percent": 0, "fourth": null, "fourth_percent": 0}, "nominal_atomic_percent": {"La": 4.48, "O": 70.15, "Ta": 25.37}, "method": "One cell of this glass, which learned potentials quenched from the melt and DFT then relaxed. One cell's values scatter about the glass's. Springs kept the hot anions from pairing. So fast a quench leaves more disorder than a real glass has, and the composition may really crystallise or unmix. VASP then calculated the cells in r²SCAN+rVV10 at one k-point, without spin. A cell counts as relaxed if no force is over 0.15 eV/Å. A learned potential proposes how the ions follow a strain or a field, and directions in which it slides are pinned. That can leave one cell's modulus a fifth too high. The moduli are Voigt's averages, an upper bound. Neighbours are counted within 1.32 times the cation's usual distance to its three nearest anions, and their means are over the cations. The mean bond length averages each kind of bond's median. The formation energy is from the elements' crystals and molecules, whose runs had their own cutoff and k-meshes, with no correction. The electrons' responses are plain r²SCAN's. The spectrum is of independent electrons on a finer mesh, with the empty bands raised by HSE06's shift. Tauc's line is fitted where α is 30,000 to 200,000 per cm, and no gap is given where it ends well below the cells' lowest transitions. The index is at 633 nm, from ε∞ in a finite field, with that spectrum's dispersion.", "check_against_measurements": {"summary": "Against measurements on dense films and bulk glasses of oxides and oxynitrides, this method's mean error, and its root-mean-square error in a change, were: density 1% low and 5% (45 cases); Young's modulus 18% low and 21% (29 cases); index 1% high and 3% (34 cases); dielectric constant κ 3% low and 37% (76 cases); Tauc gap 13% low and 23% (31 cases, and 1 with no value). Over amorphous materials of all sorts, they were 1% high and 2% for 50 bond lengths, and 1% high and 13% for 53 coordination numbers. No formation energy or thermal conductivity was compared.", "properties": {"density": {"bar": "met", "least_change_taken_as_resolved": "12%"}, "Young's modulus": {"bar": "missed, with an error in a change of 21% (23% among films), against a bar of 11% and 64% for predicting no change", "least_change_taken_as_resolved": "26%"}, "refractive index": {"bar": "missed, with an error in a change of 4.1% among films, against a bar of 3.5% and 19% for predicting no change", "least_change_taken_as_resolved": "7%"}, "dielectric constant κ": {"bar": "missed, with an error in a change of 37% (45% among films), against a bar of 15% and 90% for predicting no change", "least_change_taken_as_resolved": "57%"}, "Tauc gap": {"bar": "missed, with an error in a change of 23%, against a bar of 9% and 39% for predicting no change", "least_change_taken_as_resolved": "26%"}, "mean bond length": {"bar": "missed, with an error in a change of 2.7% among films, against a bar of 2% and 22% for predicting no change", "least_change_taken_as_resolved": "4%"}, "mean coordination number": {"bar": "missed, with an error in a change of 13% (15% among films), against a bar of 10% and 69% for predicting no change", "least_change_taken_as_resolved": "17%"}}}, "atoms_in_the_cell": {"La": 4, "O": 71, "Ta": 26}, "density_g_per_cm3": 7.585, "youngs_modulus_gpa": 104.972, "mean_coordination": 5.967, "mean_bond_length_angstrom": 2.061, "formation_energy_ev_per_atom": -3.15, "static_dielectric_constant": 20.229, "refractive_index": 2.103, "tauc_gap_ev": 4.788, "bulk_modulus_gpa": 72.855, "shear_modulus_gpa": 41.66, "electronic_dielectric_constant": 4.247, "hse06_gap_between_levels_at_gamma_ev": 4.816, "failures": [], "structure_from_the_learned_potential": {"cubic_cell_side_angstrom": 11.258, "positions_angstrom": {"La": [[6.462, 0.037, 5.329], [0.659, 9.292, 3.499], [11.034, 4.635, 9.802], [8.309, 6.335, 1.005]], "O": [[9.607, 10.623, 3.384], [9.766, 7.035, 4.998], [2.935, 8.113, 3.157], [2.19, 1.123, 0.327], [6.184, 2.313, 3.138], [3.824, 3.025, 7.342], [10.878, 8.076, 9.835], [10.771, 6.507, 7.486], [0.346, 3.256, 0.597], [4.209, 5.698, 9.255], [2.126, 8.757, 10.37], [4.763, 1.176, 1.042], [6.692, 4.966, 2.185], [5.545, 7.752, 2.079], [3.144, 9.825, 7.711], [2.204, 10.12, 5.29], [7.445, 8.73, 0.566], [11.089, 3.006, 3.257], [7.941, 0.652, 9.055], [4.967, 4.456, 5.513], [10.496, 5.612, 0.685], [8.013, 9.572, 5.409], [6.308, 6.631, 10.803], [3.12, 2.878, 9.822], [1.709, 1.483, 6.664], [4.342, 0.575, 9.452], [10.131, 8.99, 1.272], [6.365, 7.043, 4.746], [1.857, 4.996, 1.827], [0.674, 2.01, 9.359], [0.627, 0.518, 4.176], [8.878, 3.174, 8.072], [7.67, 4.241, 10.508], [1.063, 7.648, 1.411], [10.354, 4.313, 5.932], [9.233, 1.754, 5.074], [5.044, 3.953, 11.235], [0.232, 5.726, 3.667], [6.396, 5.007, 7.961], [6.885, 2.351, 6.453], [5.878, 2.863, 9.07], [1.597, 5.928, 10.315], [8.374, 11.127, 0.656], [5.948, 10.261, 7.444], [3.166, 0.299, 3.204], [9.656, 2.199, 10.59], [7.787, 4.308, 5.008], [8.696, 9.174, 9.147], [9.215, 4.651, 2.604], [0.937, 7.847, 5.516], [2.79, 2.776, 4.344], [2.219, 7.39, 7.913], [4.59, 8.368, 9.63], [6.084, 10.089, 10.307], [1.94, 5.288, 5.628], [5.188, 9.588, 4.28], [8.264, 8.06, 3.084], [3.787, 5.766, 3.324], [3.89, 7.597, 5.655], [11.238, 10.798, 10.612], [3.767, 7.041, 0.385], [6.933, 10.843, 2.702], [1.226, 4.19, 7.957], [1.547, 10.123, 1.49], [9.001, 6.173, 9.682], [8.183, 7.406, 7.119], [4.281, 0.77, 5.72], [8.452, 2.114, 2.29], [6.784, 1.775, 11.132], [10.839, 0.897, 1.61], [4.317, 9.755, 0.912]], "Ta": [[5.497, 8.376, 0.252], [7.622, 3.8, 3.155], [5.861, 5.032, 9.902], [2.621, 6.718, 1.834], [9.504, 7.453, 8.537], [11.239, 4.555, 2.072], [7.905, 10.459, 10.189], [8.039, 7.778, 5.257], [3.31, 4.528, 4.66], [2.519, 8.529, 6.397], [0.467, 9.048, 11.183], [5.591, 3.547, 7.104], [3.14, 11.141, 1.443], [8.083, 2.537, 9.762], [4.857, 7.889, 3.888], [0.317, 1.415, 11.171], [2.601, 0.852, 5.082], [6.81, 1.187, 1.749], [8.856, 3.221, 6.148], [4.69, 10.134, 8.716], [8.571, 9.63, 2.138], [2.075, 2.643, 8.169], [10.404, 1.276, 3.389], [2.857, 7.038, 9.646], [4.671, 2.17, 10.564], [0.044, 6.013, 5.543]]}}, "structure_relaxed_by_dft": {"cubic_cell_side_angstrom": 11.187, "positions_angstrom": {"La": [[6.418, 0.036, 5.236], [0.687, 9.127, 3.457], [11.126, 4.743, 9.878], [8.168, 6.191, 0.996]], "O": [[9.501, 10.547, 3.392], [9.622, 6.882, 5.113], [2.948, 8.044, 2.973], [2.159, 1.113, 0.29], [6.131, 2.177, 3.232], [3.816, 3.105, 7.303], [10.889, 7.904, 9.844], [10.711, 6.45, 7.457], [0.435, 3.308, 0.678], [4.15, 5.736, 9.144], [2.145, 8.802, 10.368], [4.722, 1.24, 1.058], [6.543, 4.833, 2.175], [5.695, 7.818, 2.057], [3.155, 9.77, 7.675], [2.19, 10.01, 5.28], [7.555, 8.658, 0.5], [10.971, 2.983, 3.354], [7.942, 0.694, 9.046], [4.769, 4.233, 5.079], [10.412, 5.585, 0.77], [7.974, 9.471, 5.395], [6.307, 6.632, 10.605], [3.086, 2.857, 9.726], [1.69, 1.54, 6.602], [4.415, 0.609, 9.4], [10.098, 8.991, 1.301], [6.283, 6.899, 4.722], [1.938, 4.793, 2.342], [0.634, 2.162, 9.301], [0.621, 0.461, 4.145], [8.833, 3.206, 8.062], [7.587, 4.289, 10.476], [1.018, 7.583, 1.454], [10.283, 4.226, 5.887], [9.132, 1.689, 5.073], [4.95, 4.042, 11.103], [0.053, 5.851, 3.614], [6.231, 5.018, 7.71], [6.822, 2.298, 6.426], [5.892, 2.932, 9.012], [1.871, 5.949, 10.777], [8.282, 11.106, 0.714], [5.965, 10.208, 7.348], [3.201, 0.163, 3.193], [9.598, 2.295, 10.607], [7.654, 4.287, 5.063], [8.842, 9.196, 9.026], [9.077, 4.534, 2.625], [0.926, 7.741, 5.513], [2.674, 2.593, 4.117], [2.137, 7.332, 7.966], [4.555, 8.33, 9.54], [6.177, 9.961, 10.156], [1.891, 5.127, 5.298], [5.114, 9.483, 4.296], [8.259, 7.92, 3.116], [3.966, 5.856, 3.086], [3.802, 7.488, 5.584], [11.075, 10.774, 10.529], [3.911, 7.095, 0.416], [6.84, 10.67, 2.669], [1.292, 4.363, 7.926], [1.515, 10.071, 1.472], [8.984, 6.116, 9.677], [8.046, 7.322, 7.171], [4.26, 0.845, 5.692], [8.36, 2.062, 2.339], [6.734, 1.83, 11.097], [10.764, 0.952, 1.614], [4.356, 9.758, 0.799]], "Ta": [[5.557, 8.339, 0.212], [7.456, 3.71, 3.213], [5.804, 5.01, 9.692], [2.599, 6.585, 1.69], [9.443, 7.392, 8.504], [11.07, 4.524, 2.212], [7.999, 10.401, 10.136], [7.922, 7.672, 5.282], [3.095, 4.415, 4.111], [2.496, 8.441, 6.402], [0.439, 9.037, 11.149], [5.481, 3.605, 6.736], [3.139, 11.064, 1.406], [8.026, 2.592, 9.73], [4.816, 7.78, 3.808], [0.302, 1.481, 11.109], [2.571, 0.813, 5.034], [6.753, 1.118, 1.733], [8.761, 3.159, 6.156], [4.725, 10.109, 8.636], [8.476, 9.502, 2.167], [2.047, 2.737, 8.08], [10.3, 1.211, 3.408], [2.899, 7.103, 9.674], [4.676, 2.226, 10.482], [0.026, 5.929, 5.559]]}}, "run_times": ["melt and quench on the learned potential PET-MAD-S 1.6 (with VASP's single points, to correct its pressure), 4 runs (100 to 101 atoms): 5,688 to 10,091 s each on 4 vCPUs (AMD EPYC, Intel Xeon).", "r²SCAN+rVV10 relaxation in VASP, 6 runs (100 to 101 atoms): 851 to 6,715 s each on 16 vCPUs (AMD EPYC, Intel Xeon).", "r²SCAN response to a field in VASP, 4 runs (100 to 101 atoms): 1,628 to 6,869 s each on 16 vCPUs (AMD EPYC, Intel Xeon).", "r²SCAN+rVV10 force constants in VASP, 4 runs (100 to 101 atoms): 1,047 to 2,248 s each on 16 vCPUs (AMD EPYC).", "r²SCAN+rVV10 elastic constants in VASP, 6 runs (100 to 101 atoms): 1,210 to 2,556 s each on 16 vCPUs (AMD EPYC, Intel Xeon).", "HSE06 levels in VASP, 4 runs (100 to 101 atoms): 325 to 494 s each on 16 vCPUs (AMD EPYC, Intel Xeon).", "r²SCAN optical spectrum in VASP, 4 runs (100 to 101 atoms): 743 to 1,425 s each on 16 vCPUs (AMD EPYC, Intel Xeon).", "melt and quench on the learned potential PET-MAD-S 1.6, 2 runs (101 atoms): 6,005 to 7,273 s each on 4 vCPUs (Intel Xeon).", "r²SCAN response to a field in VASP (again, by damped steps, as the Born charges had missed their sum rule) (101 atoms): 7,152 s on 16 vCPUs (AMD EPYC)."]}